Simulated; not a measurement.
{"formula": "Co2FeGe", "space_group": "Fm-3m", "property": "relaxed structure and ground state", "method": {"name": "OFR2", "program": "VASP 6.6.1", "in_general": "The crystal is relaxed with density functional theory in VASP, a plane-wave PAW code, using OFR2, a meta-GGA functional that takes the density's Laplacian in place of the orbitals' kinetic energy, with spin. DFT starts from a learned potential's guess (PET-MAD or PET-OMat) where that lies near the starting structure, and from the starting structure too where the guess goes far. A few collinear magnetic orders are tried wherever a moment survives, and the relaxation keeps the starting symmetry unless such an order lowers it. All this is at 0 K, for perfectly ordered crystals, without zero-point energy, spin–orbit coupling, a Hubbard U or long-range dispersion forces. VASP gives the energies, forces and stresses, and our own optimiser moves the atoms and the cell, with the stress corrected for the finite cutoff. In our tests 14 of 17 magnets with up to four atoms gave a result, for 4 to 38 core-hours each, and most larger ones hadn't after three hours on 16 CPUs. Its stress missed its energy's slope by enough to move the volumes of elemental H, Mn and Fe by 4 to 5%, and its forces on Zr were noisy by up to 0.08 eV/Å. Two elements that it doesn't take here converged in it to energies that seem too low by over 0.1 eV per atom, and a compound could do the same.", "caveats": ["In our tests this functional took one or more elements, which it isn't run on, to energies that seem too low by over 0.1 eV per atom. A compound could do the same."]}, "structure": {"cell": {"a": 5.672}, "sites": [["Co", "8c", 0.25, 0.25, 0.25], ["Fe", "4a", 0, 0, 0], ["Ge", "4b", 0.5, 0.5, 0.5]], "relaxed_in": "OFR2", "starting_structure": "a calculated one from the Materials Project", "before_relaxation": {"space_group": "Fm-3m", "cell": {"a": 5.703}, "sites": [["Co", "8c", 0.25, 0.25, 0.25], ["Fe", "4a", 0, 0, 0], ["Ge", "4b", 0.5, 0.5, 0.5]]}}, "values": {"volume_Å3_per_atom": 11.41, "density_g_per_cm3": 8.97, "formation_energy_eV_per_atom": -0.18, "band_gap_eV": 0.0, "magnetic_order": "ferromagnetic", "net_spin_moment_μB_per_formula_unit": 5.83, "largest_atomic_spin_moment_μB": 2.96}, "notes_on_the_results": {"notes": ["Relaxed Co₂FeGe: space group Fm-3m, 4 atoms in the primitive cell, 11.41 Å³ per atom, 8.97 g/cm³", "Neighbours: Co has 4 Fe at 2.46 Å, 4 Ge at 2.46 Å and 6 Co at 2.84 Å. Fe has 8 Co at 2.46 Å and 6 Ge at 2.84 Å. Ge has 8 Co at 2.46 Å and 6 Fe at 2.84 Å.", "Formation energy: −0.180 eV per atom, from ferromagnetic hcp Co (space group P6_3/mmc), ferromagnetic bcc Fe (space group Im-3m) and Ge (space group Fd-3m).", "Magnetism: ferromagnetic, with a net moment of 5.83 μB per formula unit (μ₀M = 1.489 T). The moments within atomic spheres, whose radii are about 0.4 of each atom's shortest bond and so grow with it, are Co 1.47, Fe 2.96 μB.", "This is the lowest state found from nine collinear starts. On the structure relaxed from parallel spins, rougher runs with fewer k-points give the states these energies in meV per Co or Fe atom, by the share of pairs that are opposed: parallel, 0; 1/4 of Co–Fe at 2.45 Å and 1/3 of Co–Co at 2.83 Å (1.2 μB on Co), +103; 1/4 of Co–Fe at 2.45 Å and half of Co–Co at 2.83 Å (1.1 μB on Co), +123. With each relaxed and with the full k-points, the best other state of short period lies 117 meV per Co or Fe atom higher. An order that turns over less often, as with two layers up and two down, or unevenly, as with one spin in four, lies closer to parallel spins, at +93 meV per Co or Fe atom with the full k-points, but isn't counted as the best other state. The list leaves out further states, from +170 up.", "Band gap (OFR2): none, so it is a metal. The density of states at the Fermi level, averaged over about 0.1 eV, is 0.51 per eV per atom. Its spin polarisation is 35%, in favour of the minority spin. It isn't a half-metal: the minority spin has a gap of 0.51 eV, but the Fermi level lies 0.18 eV above it."]}, "run_times": {"this_calculation": ["VASP, OFR2 single point, 9 runs (light settings): from 57 s (4 atoms, 8×8×8 k-mesh) to 6.4 min (8 atoms, 256 k-points, spin-polarised) on 4 vCPUs, summing to 31 min.", "VASP, OFR2 single point, 4 runs (spin-polarised): from 10 min (8 atoms, 500 k-points) to 29 min (16 atoms, 240 k-points) on 16 vCPUs (AMD EPYC), summing to 66 min.", "The learned potential PET-OMat, finite-difference Hessian to precondition DFT's relaxation, 6 runs: from 7 s (4 atoms) to 10 s (16 atoms) on 4 vCPUs (Intel Xeon), summing to 54 s.", "VASP, OFR2 relaxation, 5 runs (spin-polarised): from 6.8 min (4 atoms, 432 k-points, 2 steps) to 25 min (8 atoms, 256 k-points, 5 steps) on 16 vCPUs, summing to 86 min.", "VASP, OFR2 relaxation (16 atoms, 108 k-points, spin-polarised, 6 steps): 47 min on 32 vCPUs (AMD EPYC).", "VASP, OFR2 single point with band energies (4 atoms, 13×13×13 k-mesh, bands at 114 k-points, spin-polarised): 6.5 min on 16 vCPUs (AMD EPYC).", "Together these used 70 vCPU-hours."]}}